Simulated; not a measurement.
{"formula": "Ba4CeMn3O12", "space_group": "R-3m", "property": "lattice thermal conductivity", "of": {"temperature_K": 300}, "method": {"name": "the phonons' Boltzmann equation with three-phonon, four-phonon and isotope scattering but none by spins, and wave-like tunnelling between branches, on forces from r²SCAN+U", "program": "The DFT code, phono3py 4.13 and FourPhonon 1.3, with our own scripts for the force constants", "known_error": "In our test of r²SCAN near 300 K on 44 crystals that are bonded in three dimensions, it lay typically 13% above single crystals' measured values and 50% above polycrystals', and one in ten was off by a factor of 2. None of those was a metal or a magnet, or held hydrogen."}, "notes": ["The conductivity is a mean over directions, for the perfect lattice as it is at 0 K, whether or not that survives to this temperature.", "The force constants were fitted to the forces in 36 randomly displaced supercells, with Born charges found by perturbation theory with PBEsol+U, on the crystal as relaxed in that, with a U of 3.9 eV on Mn.", "The strongest bonds set the cubic forces' share, which says little of a loosely held atom.", "The carriers' medians are weighted by the heat that each mode carries, and that of the free path needn't be the product of the other two. These medians follow whichever modes still carry the heat, so more scattering can raise them.", "Branches are counted from the lowest at each wavevector.", "The phonons' mesh has 441 wavevectors, and a listed mode's share of the heat is that of all its equivalent wavevectors together. The modes nearest Γ also stand for the longer waves that the mesh misses, so their shares, and those of the lowest frequencies, depend on the mesh.", "Tunnelling between branches is in the conductivity, and is left out of the shares of the heat and of the medians.", "An element's sites are numbered in the order in which the structure lists them.", "The heat capacity and the diffusivity too are the vibrations' alone.", "Wavevectors q are in the reciprocal axes of the conventional cell.", "The remaining notes are on the crystal's structure and ground state.", "In our tests on oxides, the gap in r²SCAN with a U missed measured ones by 0.5 eV on average, and was about as often too wide as too narrow.", "r²SCAN+U can choose the wrong magnetic order, or give one to a crystal that really has none."], "values": {"conductivity_W_per_m_K": 2.9, "conductivity_by_axis_W_per_m_K": {"a": 2.9, "b": 2.9, "c": 2.8}, "isotopically_pure_conductivity_W_per_m_K": 2.9, "conductivity_in_100_nm_grains_W_per_m_K": 2.4, "conductivity_by_axis_within_one_100_nm_grain_W_per_m_K": {"a": 2.4, "b": 2.4, "c": 2.4}, "frequency_below_which_heat_is_carried_in_100_nm_grains_cm-1": {"50%": 91, "90%": 292}, "percent_of_heat_by_the_lowest_three_branches_in_100_nm_grains": 42, "lattice_thermal_diffusivity_mm2_per_s": 1.2, "isochoric_heat_capacity_MJ_per_m3_K": 2.38, "heat_carriers": {"median_free_path_nm": 9.1, "median_speed_km_per_s": 2.4, "median_lifetime_ps": 4.6, "percent_of_heat_capacity_that_carries_half_the_heat": 1.7}, "frequency_below_which_heat_is_carried_cm-1": {"50%": 65, "90%": 273}, "percent_of_heat_by_frequency_cm-1": {"0 to 50": 26, "50 to 100": 35, "100 to 150": 12, "150 to 200": 10, "200 to 250": 4, "250 to 300": 4, "300 to 350": 2, "350 to 400": 1, "400 to 450": 2, "over 450": 4}, "percent_of_heat_by_branch": {"1": 12, "2": 16, "3": 24, "4": 2, "5": 2, "6": 2, "7 to 60": 44}, "modes_that_carry_the_most_heat": [{"branch": 3, "at": "q = (1/7, 0, 0)", "equivalent_wavevectors": 6, "frequency_cm-1": 53, "speed_km_per_s": 5.1, "lifetime_ps": 13, "percent_of_heat": 6.1}, {"branch": 3, "at": "q = (0, 0, 1/3)", "equivalent_wavevectors": 2, "frequency_cm-1": 24, "speed_km_per_s": 5.9, "lifetime_ps": 69, "percent_of_heat": 4.5}, {"branch": 3, "at": "q = (0, 1/7, 1/3)", "equivalent_wavevectors": 6, "frequency_cm-1": 55, "speed_km_per_s": 5.0, "lifetime_ps": 10.0, "percent_of_heat": 3.8}, {"branch": 3, "at": "q = (1/7, 0, 1/3)", "equivalent_wavevectors": 6, "frequency_cm-1": 55, "speed_km_per_s": 5.0, "lifetime_ps": 8.9, "percent_of_heat": 3.3}, {"branch": 2, "at": "q = (1/7, 0, 0)", "equivalent_wavevectors": 6, "frequency_cm-1": 30, "speed_km_per_s": 3.0, "lifetime_ps": 20, "percent_of_heat": 3.0}, {"branch": 2, "at": "q = (1/7, 0, 1/3)", "equivalent_wavevectors": 6, "frequency_cm-1": 31, "speed_km_per_s": 3.0, "lifetime_ps": 14, "percent_of_heat": 1.9}, {"branch": 2, "at": "q = (0, 1/7, 1/3)", "equivalent_wavevectors": 6, "frequency_cm-1": 31, "speed_km_per_s": 2.9, "lifetime_ps": 12, "percent_of_heat": 1.6}, {"branch": 1, "at": "q = (1/7, 0, 1/3)", "equivalent_wavevectors": 6, "frequency_cm-1": 28, "speed_km_per_s": 3.1, "lifetime_ps": 11, "percent_of_heat": 1.6}], "heat_capacity_weighted_anharmonic_linewidth_percent_of_frequency": 1.9, "cubic_forces_at_classical_thermal_displacements_percent_of_harmonic": 15, "four_phonon_percent_of_heat_carrying_phonons_scattering": 11, "tunnelling_percent_of_conductivity": 12}, "structure": {"cell": {"a": 5.815, "c": 28.768}, "sites": [["Ba", "6c", 0, 0, 0.1311], ["Ba", "6c", 0, 0, 0.2816], ["Ce", "3a", 0, 0, 0], ["Mn", "3b", 0, 0, 0.5], ["Mn", "6c", 0, 0, 0.4133], ["O", "18h", 0.1463, 0.8537, 0.4581], ["O", "18h", 0.1558, 0.8442, 0.6218]], "relaxed_in": "r²SCAN+U (U = 1 eV on Ce and 1.7 eV on Mn)", "starting_structure": "a measured one from the Crystallography Open Database"}, "ground_state": {"method": "r²SCAN+U", "program": "dft", "energy_above_hull_meV_per_atom": 0, "magnetic_order": "antiferromagnetic"}, "notes_on_the_results": {"notes": ["The forces are those of the antiferromagnetic state that was calculated, at 0 K. Its spins then have less symmetry than the crystal, so the fit averages the force constants over their domains, and misses the harmonic forces by 0.3%. Heat that the spins carry is left out, and so is their scattering of phonons. That scattering would lower the lattice's part, above all where the spins are disordered. In our test at 300 K, MnF₂, MnO and MnTe, and NiO and Fe₂O₃ with a U, came out at 0.7 to 1.4 times their measured conductivities, but Cr₂O₃ at 3.4 times.", "The conductivity would be 12% higher without four-phonon scattering, and 1% lower in the relaxation-time approximation.", "Our own correction for the longest sound waves, which phono3py's mesh samples poorly, gives 9% of the conductivity.", "The grains' walls are taken to scatter every phonon. The conductivity in grains includes 0.35 W/(m K) of tunnelling, which was calculated again with the walls' scattering added to the modes' widths. The values by axis within one grain include tunnelling.", "Tunnelling isn't calculated again for the mean values without four-phonon scattering and with one isotope of each element, but is held at 0.35 W/(m K).", "By the fitted force constants, the lowest optical mode at Γ is 66 cm⁻¹, moving the atoms mostly perpendicular to c, with 51% of its kinetic energy on O (48% on O2), 39% on Ba (31% on Ba2) and 10% on Mn (10% on Mn2); and the lowest mode of the waves that double the cell, at q = (0, 0, 3/2), is 38 cm⁻¹, moving the atoms mostly perpendicular to c, with 42% of its kinetic energy on Ba (38% on Ba2), 24% on Ce, 23% on O (18% on O2) and 12% on Mn (12% on Mn2). Under 40 cm⁻¹ the fit can be off by tens of cm⁻¹, and can hide a weak instability. A mode can be low because its atoms are heavy, so these shares needn't show which atom is held most loosely.", "A separate calculation of its harmonic spectrum, by frozen waves, found no imaginary mode at its own wavevectors."]}, "run_times": {"this_property": ["Drawing of randomly displaced supercells: 3 s on 4 vCPUs (AMD EPYC).", "r²SCAN+U single point, 4 runs (200 atoms, 4 k-points, spin-polarised): 7.2 to 8.2 min each on 32 vCPUs (AMD EPYC), summing to 31 min.", "r²SCAN+U single point, 36 runs (spin-polarised): from 1.7 min (120 atoms, 2 k-points) to 18 min (200 atoms, 3 k-points) on 16 vCPUs (AMD EPYC), summing to 3.9 h.", "PBEsol+U single point (40 atoms, 16 k-points, spin-polarised): 85 s on 4 vCPUs (AMD EPYC).", "PBEsol+U single point (40 atoms, 80 k-points, spin-polarised): 89 s on 16 vCPUs (AMD EPYC).", "PBEsol+U relaxation (40 atoms, 16 k-points, spin-polarised, 7 steps): 2.3 min on 16 vCPUs (AMD EPYC).", "PBEsol+U single point with band energies, 2 runs (40 atoms, 80 k-points, spin-polarised): 2.2 min (bands at 42 k-points) and 3.0 min (bands at 63 k-points) on 16 vCPUs (AMD EPYC).", "PBEsol+U DFPT permittivity and Born charges with their ground state (40 atoms, 36 k-points, 48-point k-mesh for the field's response in a reduced basis, spin-polarised): 12 min on 32 vCPUs (AMD EPYC).", "phono3py and FourPhonon, phonon Boltzmann transport with three-phonon scattering and randomly sampled four-phonon processes, after a fit of force constants to given forces (20 atoms, 441 three-phonon q-points): 10 min on 16 vCPUs (AMD EPYC).", "Together these used 91 vCPU-hours."]}}